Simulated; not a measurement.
{"formula": "Hg4CdSe5", "space_group": "P3m1", "property": "plasma frequency and Fermi velocity", "method": {"name": "r²SCAN+rVV10", "program": "The DFT code and BoltzTraP2 26.3.1", "known_error": "In our tests on 28 metals, its plasma frequencies missed the measured ones by 13% in the median and were mostly too high, most of all in the magnets Fe and FeSn, at 1.7 and 2.6 times the measured."}, "caution": "Some of these results are doubtful; see the notes after them.", "structure": {"cell": {"a": 4.338, "c": 35.472}, "sites": [["Hg", "1a", 0, 0, 0], ["Hg", "1a", 0, 0, 0.1991], ["Hg", "1a", 0, 0, 0.398], ["Hg", "1a", 0, 0, 0.5985], ["Hg", "1a", 0, 0, 0.7992], ["Hg", "1b", "1/3", "2/3", 0.4982], ["Hg", "1b", "1/3", "2/3", 0.6989], ["Hg", "1b", "1/3", "2/3", 0.8995], ["Cd", "1b", "1/3", "2/3", 0.0991], ["Cd", "1b", "1/3", "2/3", 0.2981], ["Se", "1a", 0, 0, 0.0752], ["Se", "1a", 0, 0, 0.2743], ["Se", "1a", 0, 0, 0.4732], ["Se", "1a", 0, 0, 0.6737], ["Se", "1a", 0, 0, 0.8744], ["Se", "1b", "1/3", "2/3", 0.1739], ["Se", "1b", "1/3", "2/3", 0.3729], ["Se", "1b", "1/3", "2/3", 0.5734], ["Se", "1b", "1/3", "2/3", 0.774], ["Se", "1b", "1/3", "2/3", 0.9747]], "relaxed_in": "r²SCAN+rVV10", "starting_structure": "a calculated one from the Alexandria database"}, "values": {"plasma_frequency_eV": null, "rms_fermi_velocity_1e5_m_per_s": null, "resistivity_times_mean_free_path_1e-16_ohm_m2": null}, "ground_state": {"method": "r²SCAN+rVV10", "program": "dft", "energy_above_hull_meV_per_atom": 25, "magnetic_order": "none"}, "notes_on_the_results": {"notes": ["BoltzTraP2 interpolated the bands from 7056 irreducible k-points. The sums over the Fermi surface are at 300 K, without spin–orbit coupling. The plasma frequency is Drude's, unscreened. All electrons are taken to have one mean free path λ, which isn't calculated. Correlations that make electrons heavier are left out. The figures below failed a check, so they are only a guide, and aren't given as values.", "The plasma frequency is 0.23 eV in the ab plane and 0.17 along c, with a root mean square of 0.21. The root-mean-square velocity is 3.63 × 10⁵ m/s. On their own k-mesh, these sums have 0.004 states per eV and atom at the Fermi level.", "The resistivity times λ is 4500 × 10⁻¹⁶ Ω m² in the ab plane and 12000 along c, with a harmonic mean of 5700. A product of over 999 isn't given as a value, since it is only rough, and the k-mesh's noise can make it far too low.", "With under 0.02 states per eV and atom at the Fermi level the sums are unsure, since the k-meshes may miss or misjudge such small pockets of carriers. The valence and conduction bands overlap by next to nothing, if at all, so the number of carriers depends strongly on the temperature.", "A plasma frequency under 0.2 eV may be mostly the k-mesh's noise.", "The remaining notes are on the crystal's structure and ground state.", "The ground state's bands, in r²SCAN+rVV10, touch or overlap only slightly, and that functional can close a real gap."]}, "run_times": {"this_property": ["r²SCAN+rVV10 single point with band energies, 19 runs (20 atoms, 144 k-points): from 34 s (bands at 19 k-points) to 9.3 min (bands at 1,176 k-points) on 16 vCPUs (AMD EPYC), summing to 98 min.", "BoltzTraP2, band interpolation and Boltzmann transport, 6 runs (20 atoms): from 2 s (10 bands, 19 irreducible k-points) to 29 s (11 bands, 2,114 irreducible k-points) on 4 vCPUs (AMD EPYC), summing to 46 s.", "BoltzTraP2, band interpolation and Boltzmann transport (20 atoms, 11 bands, 7,056 irreducible k-points): 3.2 min on 32 vCPUs (AMD EPYC).", "Together these used 28 vCPU-hours."]}}